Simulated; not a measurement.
{"formula": "Pt", "space_group": "Fm-3m", "property": "dilute substitutional solute", "of": {"solute": "Si"}, "method": {"name": "r²SCAN supercell, relaxed in a fixed cell and corrected for its strain", "program": "dft", "known_error": "In pure non-magnetic metals, plain r²SCAN missed 22 measured heats of solution by 0.13 eV on average and up to 0.5, 32 changes of volume by 0.6 Å³ and up to 3.8, with transition metals' the worst, and 18 bindings with a vacancy by 0.07 eV and up to 0.2, and all three heats at saturation were 0.3 to 0.7 eV too high."}, "notes": ["One atom of Si took the place of one of Pt in a supercell of 48 atoms that repeats every 9.7 Å, and the atoms were relaxed in the fixed cell.", "No site between the atoms was calculated. Each relaxation kept its starting symmetry, so a lower form with less would have been missed. Zero-point motion and the entropy of vibrations are left out.", "The values leave out spin–orbit coupling."], "caution": "The crystal's structure or ground state is in some doubt; see the notes after the results.", "structure": {"cell": {"a": 3.94}, "sites": [["Pt", "4a", 0, 0, 0]], "relaxed_in": "r²SCAN", "starting_structure": "a measured one from the Crystallography Open Database"}, "values": {"replaces": "Pt", "heat_of_solution_from_its_element_eV": -1.36, "heat_of_solution_at_saturation_eV": 1.05, "change_of_volume_Å3_per_solute_atom": -2.8, "strongest_binding_with_a_neighbouring_vacancy_eV": 0.28}, "ground_state": {"method": "r²SCAN", "program": "dft", "energy_above_hull_meV_per_atom": 0, "magnetic_order": "none"}, "notes_on_the_results": {"notes": ["Its heat of solution is −1.36 eV, counted from Si (space group Fd-3m), so dissolving it gives off heat. At saturation the heat is 1.05 eV, with a chemical potential, counted from the element at 0 K, of −2.41 eV for Si, in equilibrium with solid Pt₅Si₂ from our own calculations. That heat depends on how stable solid Pt₅Si₂ really is, for which only a predicted structure was used. The higher that is, the less dissolves.", "Relaxing moves the nearest atoms: 12 Pt by 0.06 Å inwards on average. By the cell's stress and the host's bulk modulus, each atom of Si would shrink the crystal by 2.8 Å³, or 19% of a mean atom's volume. No moment was put on the solute.", "Its binding energy with a vacancy of Pt at 2.79 Å is 0.28 eV, so they attract. There the Si moves 0.17 Å towards the empty site. That is counted from the solute and the vacancy in cells of their own, with every cell corrected for its strain.", "The remaining notes are on the crystal's structure and ground state.", "Learned potentials relaxed some other structures of this formula and put them higher, and DFT didn't calculate them, so one may still be lower."]}, "run_times": {"this_property": ["Choice of a supercell: 4 s on 16 vCPUs (AMD EPYC).", "r²SCAN single point, 3 runs (1 atom, 10,080 k-points): 39 to 46 s each on 4 vCPUs (AMD EPYC), summing to 2.1 min.", "r²SCAN single point, 6 runs: from 62 s (48 atoms, 3×3×3 k-mesh, spin-polarised) to 4.4 min (47 atoms, 210 k-points) on 16 vCPUs (AMD EPYC), summing to 15 min.", "r²SCAN relaxation in a fixed cell, 6 runs (3×3×3 k-mesh): from 29 s (48 atoms, 4 steps) to 1.7 min (47 atoms, 6 steps) on 16 vCPUs (AMD EPYC), summing to 5.3 min.", "Together these used 5.6 vCPU-hours.", "Its runs, timed or not, include those on the perfect crystal, but not any shared ones behind its elements' energies and its competing phases."]}}